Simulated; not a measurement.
{"formula": "Tl2Ag2USe4", "space_group": "C2/m", "property": "orbital make-up of the electronic states", "method": {"name": "r²SCAN+rVV10, with Löwdin's projections of the states", "program": "our DFT code", "known_error": "In our tests on 61 crystals, our DFT code and VASP agreed within 0.05 eV on a centre and 1 point on a share nine times in ten, but another choice of orbitals often changes a share by 10 to 60% of itself, and typically moves a centre by 0.1 eV, or by 0.3 for an early metal's d and 0.7 for a metal's p."}, "notes": ["Our DFT code projects the states on free atoms' orbitals, made orthogonal by Löwdin's method, and our own script averages over energy, so counts and shares are approximate.", "The remaining notes are on the crystal's structure and ground state.", "A partly filled 5f shell has several states in r²SCAN, and a calculation can end in one that is up to 0.1 eV per atom above the lowest, with another gap and another ranking of the magnetic orders.", "The ground state's moments on uranium are the spins alone, without the orbital moments that spin–orbit coupling brings. The real moments on uranium, and their order, may be quite different, or they may vanish.", "r²SCAN puts the filled 5f levels of uranium too high and the empty ones too low, so the real gap may be much wider than r²SCAN's.", "With spin–orbit coupling a gap in r²SCAN+rVV10 is usually too narrow, so it needn't be nearer the real one than the gap without.", "r²SCAN+rVV10 can choose the wrong magnetic order, or give one to a crystal that really has none."], "structure": {"cell": {"a": 14.464, "b": 4.274, "c": 9.459, "beta": 127.14}, "sites": [["Tl", "4i", 0.3702, 0, 0.2917], ["Ag", "4i", 0.3076, 0, 0.6277], ["U", "2a", 0, 0, 0], ["Se", "4i", 0.0719, 0, 0.3539], ["Se", "4i", 0.3453, 0, 0.9383]], "relaxed_in": "r²SCAN+rVV10", "starting_structure": "a measured one from the Crystallography Open Database"}, "values": {"filled_shells": null, "shares_of_the_band_edges_percent": null}, "ground_state": {"method": "r²SCAN+rVV10", "program": "our DFT code", "energy_above_hull_meV_per_atom": 0, "magnetic_order": "ferromagnetic"}, "notes_on_the_results": {"notes": ["A run for this analysis departs from the ground state's: the bands overlap by at least 0.01 eV where they had a gap of 0.60, though this report still divides filled states from empty ones at the valence-band top. So one of the two isn't converged, or they are in different states. For that reason its figures, which follow, don't count as the crystal's values. Filled states per atom, of the shells that this analysis covers, with their centre, and in brackets their mean energies around the 10% and the 90% mark: Tl 6s, 1.9 electrons at −5.64 eV (−7.31 to −2.25); Tl 6p, 1.0 electrons at −5.29 eV (−13.64 to −2.19); Ag 4d, 9.8 electrons at −4.90 eV (−5.79 to −3.00); U 6d, 2.4 electrons at −4.96 eV (−13.66 to −2.23); U 5f, 3.3 electrons at −1.30 eV (−2.77 to −0.20); Se 4p, 4.5 electrons at −3.43 eV (−5.91 to −1.74). Energies are from the valence-band top, and states are counted down to −12 eV, or −17 for Tl 6s, Tl 6p, U 6d and Se 4p. A shell may have gaps between its marks, and a little weight in a distant band can pull either one far out. The d shell of U is wide enough to take in part of its neighbours' states, so its count can be too high. In reality the 5f states of U are much changed by spin–orbit coupling and by correlation, which are left out, so their figures are only a rough guide.", "A run for this analysis departs from the ground state's: the bands overlap by at least 0.01 eV where they had a gap of 0.60, though this report still divides filled states from empty ones at the valence-band top. So one of the two isn't converged, or they are in different states. For that reason its figures, which follow, don't count as the crystal's values. States within 0.3 eV of the valence-band top: 73% U 5f, 18% Se 4p, 3% Tl 6p, 2% U 6d, 1% Ag 4d and 3% in other orbitals. The highest filled state itself is 62% U 5f, 33% Se 4p, 3% Tl 6p and 1% Ag 4d. States within 0.3 eV of the conduction-band bottom: 74% U 5f, 15% Se 4p, 5% Tl 6p, 1% Ag 4d, 1% U 6d, 1% Tl 6s and 4% in other orbitals. The lowest empty state itself is 67% U 5f, 11% Tl 6p, 10% Se 4p, 1% Ag 4d, 1% U 6d and 9% in other orbitals. The analysis covers only Tl 6s, Tl 6p, Ag 4d, U 6d, U 5f and Se 4p, so any other shell, such as the s of Ag and U, counts among the other orbitals, however large its part. The other spin's edge lies 0.56 eV below the top and 0.21 eV above the bottom. The top and the bottom have the same spin. In reality the 5f states of U are much changed by spin–orbit coupling and by correlation, which are left out, so their figures are only a rough guide."]}, "run_times": {"this_property": ["Our DFT code, r²SCAN+rVV10 single point with density of states, 2 runs (9 atoms, 14×14×14 k-mesh for the density of states, spin-polarised): 5.5 min (8×8×8 k-mesh) and 6.0 min (11×11×11 k-mesh) on 16 vCPUs (AMD EPYC)."]}}